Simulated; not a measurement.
{"formula": "B", "space_group": "Pnnm", "property": "point defect", "of": {"defect": "interstitial H"}, "method": {"name": "HSE06 supercell at one k-point, with the atoms held where r²SCAN left them after a search in PBEsol, and corrected for its size", "program": "VASP 6.6.1, with our DFT code for the band gap and the permittivities, and pydefect 0.10.1 for the correction", "known_error": "Hydrogen's levels were 0.09 eV from measured ones on average in eight semiconductors."}, "notes": ["Charges from +1 to −1 were calculated, in a supercell of 112 atoms whose images lie 10.1 Å apart. There, at one mean-value k-point, away from Γ, VASP relaxed twelve defect structures with PBEsol, and then, with r²SCAN, the best at each charge that the defect held. A relaxation stops, often at its first step in the second functional, once it is predicted to gain under 4 meV more in the first or 8 meV in the second, and that gain is counted. One that runs out of steps may have up to 50 meV left. The size correction (after Kumagai and Oba) uses a static permittivity of 9 to 21 by axis.", "Only its likeliest places were calculated, so a lower one may have been missed. Only the nearest neighbours are listed, so longer bonds may be left out.", "The remaining notes are on the crystal's structure and ground state.", "A real form can lie above another if it is made at high pressure or temperature. DFT can also misrank two forms, as r²SCAN puts rutile above anatase, and hcp Co above bcc.", "The gap in r²SCAN is typically 20 to 30% too narrow, by our tests."], "caution": "Some of these results are doubtful; see the notes after them.", "values": {"host_band_gap_eV": 2.21, "stable_charges": [1, -1], "further_charges_may_be_stable": true, "transition_levels": [{"charges": "+1/-1", "above_valence_band_eV": 2.16, "below_conduction_band_eV": 0.06}]}, "structure": {"cell": {"a": 5.032, "b": 5.6, "c": 6.935}, "sites": [["B", "4g", 0.1479, 0.2292, 0], ["B", "4g", 0.3302, 0.9807, 0], ["B", "4g", 0.3357, 0.4924, 0], ["B", "8h", 0.1531, 0.4072, 0.2081], ["B", "8h", 0.1606, 0.7192, 0.1253]], "relaxed_in": "r²SCAN", "starting_structure": "a calculated one from the Materials Project"}, "ground_state": {"method": "r²SCAN", "program": "our DFT code", "energy_above_hull_meV_per_atom": 29, "magnetic_order": "none"}, "notes_on_the_results": {"notes": ["VASP then ran HSE06 on three of the defect's structures and on the perfect cell, with the atoms held. Those are the states that were stable in r²SCAN or might become so, and the hybrid hasn't tested any other charge. The valence-band top is the perfect cell's highest level, moved by r²SCAN's step from its k-point to the true top, and the gap of 2.2 eV is HSE06's by our DFT code.", "As the Fermi level rises through the gap, the defect's charge goes from +1 to −1. (+1/−1) lies 2.16 eV above the valence-band top and 0.06 eV below the conduction-band bottom. It takes more than one electron at once, but there the charge 0 lies 0.02 eV higher by a hydrogen-like estimate, so near that a negative U isn't shown.", "Counting from the valence-band top, the study from r²SCAN's energies, in the same gap, has (+1/0) shallow, about 0.043 eV from the conduction-band bottom by a hydrogen-like model; (0/−1) at 2.18 eV.", "At a charge of +1, it has 2 B at 1.25 to 1.28 Å. At a charge of −1, it has 2 B at 1.26 to 1.38 Å.", "In HSE06 some of the charge is in a band at a charge of 0, so that state is left out.", "A charge of 0 came out stable in r²SCAN, and here its energy is only an estimate, so the level that skips it may be false.", "The level (+1/−1) lies so near the conduction-band bottom that the charge −1 may not be stable.", "The remaining notes are on the crystal's structure and ground state.", "Another structure of this formula, a measured one (COD 9017847) in space group R-3m, lies 29 meV per atom below the crystal."]}, "run_times": {"this_property": ["Our DFT code, r²SCAN single point (28 atoms, 48 k-points): 5 s on 4 vCPUs (AMD EPYC).", "Our DFT code, HSE06 single point with band energies (28 atoms, 54 k-points, bands at 7 k-points): 84 s on 16 vCPUs (AMD EPYC).", "Our DFT code, r²SCAN single point with band energies (28 atoms, 108 k-points, bands at 4 k-points): 21 s on 4 vCPUs (AMD EPYC 7R43).", "Our DFT code, r²SCAN DFPT Γ-point phonons, permittivity and Born charges with their ground state (28 atoms, 72 k-points, further k-points of its own for the field's response): 5 s on one H100 GPU.", "pydefect, finite-size charge corrections, 14 runs: 2 to 3 s each on 4 vCPUs, summing to 32 s.", "Its runs, timed or not, include those on the perfect crystal, and the semilocal search for the defect's structures."]}}